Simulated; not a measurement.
{"material": "amorphous SiO₂/largely crystalline HfO₂ with an oxide layer of Pm, at 3.6×10¹⁴ cations/cm²", "family": "thinner and thicker dipole layers between amorphous silica and largely crystalline hafnia", "design": {"dopant": "Pm", "codopant": null, "share": 50, "cations": 4}, "added_cations_1e14_per_cm2": {"Pm": 3.63}, "method": "Learned potentials made this structure. NEP89 quenched the two films, and PET-MAD relaxed them, and then, with every mass set to 25 u, melted the middle of the stack at 5000 K, held it at 3200 K for 4.5 ps, cooled it to 1400 K in 9 ps and then to 100 K, and relaxed it. r²SCAN in our DFT code at 500 eV (PAW, Γ point, dipole correction) then relaxed it for up to 12 steps, towards 0.12 eV/Å. Atoms tagged 0 stayed where the potentials put them, and those tagged 2 moved as one body. The undoped stacks' and crystalline oxides' values were calculated beforehand in our DFT code, with the same PAW files. A threshold shift is the vacuum step of a blank, which is the same stack with a layer of HfO₂, less this stack's. The learned potential is poor for open 4f shells, so it melted La in place of Pm, and only the DFT relaxation tells the two apart. There Pm is trivalent, with its 4f electrons held in the core, so their levels are left out of the gap. The blank's layer has as many cations as this one. What HSE06 adds to the blank is taken from a blank with eight. No cell was tested for whether bonds still join the silica to the hafnia.", "check_against_measurements": "At this dose the method failed its check. With La, Al and Y, mean shifts from the blank were 0.165 V off, where predicting no shift gives 0.166, though the three came out in the measured order. From the stack with no layer, which wasn't the check's zero, they were 0.05 V off. The measured values were interpolated or scaled from other doses, and the other elements and quantities are unchecked at this one. No measured shift was compared for Pm.", "limits": "There is no silicon channel, gate metal or fixed charge, and the layer was put at the interface by hand. The potentials have no explicit long-range electrostatics. PET-MAD's energies favour large dipoles more than r²SCAN's do, so it probably exaggerates differences between layers. The slab's free faces can set its gap. The melt's height is fixed by an assumed volume for each oxide, which the added thickness mostly repeats.", "note": "This is one small glass. Its step scatters from glass to glass by 0.6 to 1.2 V, depending on the layer, so only the mean of many is a prediction. A state's shares are as our DFT code divides it among the atoms, and another division would give other shares.", "caution": "Some of these results are doubtful; see the notes after them.", "zero_of_the_shifts": "The blank only adds HfO₂ to HfO₂, which should shift nothing, yet its vacuum step lies 0.21 ± 0.05 V from that of the stack with no layer, for an unknown cause. So the zero of these shifts is unsure by about that much, and those from the blank were mostly more negative than the measured ones.", "threshold_shift_of_all_cells_V": {"mean": -0.421, "standard_error": 0.082, "cells": 128, "mean_from_the_stack_with_no_layer": -0.207}, "r2SCAN": {"vacuum_step_hafnia_less_silica_eV": -1.342, "slab_gap_eV": 4.202, "highest_filled_state_shares": {"Si": 0.0, "O": 0.95, "Hf": 0.03, "Pm": 0.01}, "lowest_empty_state_shares": {"Si": 0.0, "O": 0.47, "Hf": 0.51, "Pm": 0.01}, "threshold_shift_V": -0.37, "largest_force_left_eV_per_angstrom": 0.05, "dopants": {"Pm": {"effective_coordination_number": 5.83, "oxygen_bond_angstrom": 2.409, "share_of_its_oxygens_on_Si": 0.43, "share_of_its_oxygens_on_Hf": 0.81}}, "Si_O_Si_bridges": 41, "oxygens_on_one_Si": 14, "O_O_bonds": 0}, "structure_from_the_learned_potentials": {"cell_angstrom": [10.5, 10.5, 29.0], "elements": "Si O Si O O O O Si Si Si O Si Si O O O O O Si O O O Si Si O O Si O O Si Si O Si O O O O O Si O O Si O O O O O Si Si O O O O Si Si O O O O O O Si Si O O O O Si O Si O O O Hf Hf O Hf Hf O Hf Hf O O O O O O O O O Hf Hf Hf O O O O O O O Hf Hf Hf Hf O O O O Hf O O O Hf O O Hf O O O O O Hf O O O O O Hf O O O O Hf O Hf Hf Hf Hf O O O O O Hf Pm Pm O O O Pm O Pm O O", "tags": "1111100100001101100111010101011000010011100001010010110000011100101110112221112112112111112221111212111212121111121222121121221211121111121112211111111111", "positions_angstrom": [[4.807, 8.18, 12.608], [2.421, 6.328, 13.528], [2.197, 1.517, 11.813], [10.375, 0.042, 13.024], [7.134, 0.158, 10.056], [4.228, 0.771, 6.328], [3.615, 0.023, 8.682], [1.465, 5.783, 9.52], [8.544, 1.323, 6.444], [1.654, 8.799, 6.948], [7.317, 7.693, 6.425], [6.32, 3.353, 6.48], [6.962, 5.394, 9.916], [7.772, 8.796, 19.365], [10.498, 6.438, 8.869], [3.425, 8.054, 11.796], [7.679, 3.9, 9.729], [3.289, 8.769, 6.779], [4.272, 9.977, 7.298], [5.842, 8.711, 11.485], [6.145, 3.194, 12.528], [7.181, 6.03, 11.35], [1.027, 1.058, 6.159], [6.184, 3.253, 9.43], [3.034, 5.487, 8.345], [5.56, 2.076, 10.285], [7.544, 6.204, 7.068], [8.052, 9.824, 12.316], [8.376, 9.32, 8.308], [7.483, 8.435, 16.341], [1.252, 9.781, 13.369], [3.107, 3.1, 7.454], [0.102, 6.146, 7.289], [7.594, 2.522, 5.895], [7.888, 10.376, 6.028], [8.725, 1.827, 12.032], [9.104, 5.886, 6.761], [1.35, 9.315, 8.49], [5.189, 2.072, 11.836], [9.698, 0.093, 10.344], [1.652, 6.379, 10.97], [2.081, 4.222, 7.989], [1.308, 1.248, 7.765], [0.946, 4.78, 6.982], [2.177, 1.953, 5.381], [1.193, 2.423, 12.636], [8.712, 1.345, 8.088], [6.691, 10.06, 11.479], [7.343, 9.203, 7.028], [6.665, 4.953, 6.487], [2.576, 7.854, 17.198], [1.139, 9.95, 5.901], [5.756, 0.616, 12.37], [2.112, 7.245, 12.235], [8.544, 0.18, 9.212], [5.803, 9.532, 7.42], [6.145, 2.661, 7.958], [0.892, 7.412, 6.64], [7.179, 6.339, 8.646], [2.452, 0.119, 12.67], [1.304, 4.145, 9.452], [9.287, 0.326, 11.909], [2.012, 0.276, 8.876], [4.918, 3.121, 5.643], [1.475, 9.849, 14.948], [10.025, 1.533, 5.799], [1.834, 0.984, 10.311], [1.606, 5.891, 14.877], [5.447, 4.685, 9.82], [3.613, 2.255, 6.154], [4.716, 9.025, 13.994], [5.15, 6.729, 13.197], [2.067, 9.643, 21.77], [9.073, 7.971, 22.9], [0.334, 5.535, 21.292], [0.353, 3.541, 20.257], [9.045, 2.529, 20.642], [8.384, 1.322, 16.56], [9.083, 4.545, 21.798], [6.318, 5.159, 12.947], [5.996, 8.14, 19.344], [7.324, 6.726, 23.028], [0.442, 8.467, 18.708], [7.349, 3.756, 20.028], [5.572, 1.579, 22.474], [3.508, 2.727, 16.817], [0.284, 5.996, 19.352], [8.08, 4.651, 13.714], [9.425, 2.142, 15.041], [7.237, 7.385, 15.118], [3.814, 0.244, 22.307], [7.316, 0.243, 22.319], [5.571, 7.98, 22.894], [8.734, 5.539, 17.609], [3.807, 3.746, 20.216], [1.011, 8.316, 12.703], [9.005, 8.093, 16.902], [3.826, 9.166, 23.61], [10.063, 0.181, 16.858], [9.074, 1.575, 22.49], [0.497, 1.367, 18.284], [0.858, 8.959, 16.701], [5.353, 0.252, 14.827], [3.834, 5.538, 21.29], [0.755, 2.909, 17.042], [2.073, 1.579, 22.472], [7.125, 6.267, 19.368], [2.062, 7.072, 21.094], [7.122, 4.509, 18.15], [3.91, 1.138, 20.502], [6.83, 1.696, 14.845], [6.197, 7.993, 17.303], [2.11, 2.705, 20.858], [5.584, 4.552, 21.787], [7.287, 3.138, 16.704], [0.313, 0.241, 22.317], [5.564, 7.072, 21.088], [3.824, 6.724, 23.031], [7.367, 10.025, 15.979], [0.319, 9.161, 23.619], [5.446, 2.162, 18.632], [3.865, 0.912, 18.3], [7.313, 9.164, 23.619], [3.643, 6.356, 19.311], [2.083, 4.549, 21.789], [0.324, 6.72, 23.037], [1.98, 10.426, 17.773], [7.339, 5.536, 21.29], [2.28, 2.161, 18.931], [7.31, 1.307, 20.601], [0.706, 7.136, 15.468], [5.573, 9.644, 21.758], [8.136, 2.663, 13.667], [8.996, 1.955, 18.49], [5.262, 3.12, 15.968], [9.239, 7.294, 18.935], [5.583, 2.564, 20.63], [2.07, 7.975, 22.899], [4.793, 0.219, 16.654], [4.2, 9.252, 19.172], [0.257, 1.062, 20.425], [9.077, 7.068, 21.092], [9.067, 9.639, 21.773], [2.534, 8.059, 19.16], [2.4, 4.425, 18.034], [1.592, 2.426, 14.933], [2.754, 5.359, 15.879], [5.368, 4.896, 17.291], [3.625, 2.303, 11.863], [9.149, 5.918, 15.425], [4.284, 1.86, 14.528], [4.719, 6.745, 15.778], [5.377, 4.642, 14.705], [0.57, 4.693, 14.615]]}, "structure_after_r2SCAN": {"cell_angstrom": [10.5, 10.5, 29.0], "elements": "Si O Si O O O O Si Si Si O Si Si O O O O O Si O O O Si Si O O Si O O Si Si O Si O O O O O Si O O Si O O O O O Si Si O O O O Si Si O O O O O O Si Si O O O O Si O Si O O O Hf Hf O Hf Hf O Hf Hf O O O O O O O O O Hf Hf Hf O O O O O O O Hf Hf Hf Hf O O O O Hf O O O Hf O O Hf O O O O O Hf O O O O O Hf O O O O Hf O Hf Hf Hf Hf O O O O O Hf Pm Pm O O O Pm O Pm O O", "tags": "1111100100001101100111010101011000010011100001010010110000011100101110112221112112112111112221111212111212121111121222121121221211121111121112211111111111", "positions_angstrom": [[4.879, 8.105, 12.733], [2.459, 6.195, 13.57], [2.334, 1.445, 11.848], [10.509, -0.013, 12.945], [7.159, 0.084, 10.093], [4.228, 0.771, 6.328], [3.615, 0.023, 8.682], [1.468, 5.779, 9.528], [8.544, 1.323, 6.444], [1.654, 8.799, 6.948], [7.317, 7.693, 6.425], [6.32, 3.353, 6.48], [6.962, 5.397, 9.921], [7.846, 8.773, 19.397], [10.498, 6.438, 8.869], [3.54, 7.89, 11.873], [7.727, 3.934, 9.692], [3.289, 8.769, 6.779], [4.272, 9.977, 7.298], [5.918, 8.675, 11.637], [6.256, 3.221, 12.62], [7.175, 5.985, 11.383], [1.027, 1.058, 6.159], [6.243, 3.256, 9.427], [3.034, 5.487, 8.345], [5.755, 2.08, 10.358], [7.544, 6.204, 7.068], [8.165, 9.785, 12.327], [8.376, 9.32, 8.308], [7.56, 8.318, 16.349], [1.374, 9.754, 13.359], [3.107, 3.1, 7.454], [0.102, 6.146, 7.289], [7.594, 2.522, 5.895], [7.888, 10.376, 6.028], [8.811, 1.802, 12.129], [9.104, 5.886, 6.761], [1.35, 9.315, 8.49], [5.337, 2.076, 11.898], [9.723, 0.13, 10.317], [1.667, 6.356, 10.989], [2.081, 4.222, 7.989], [1.308, 1.248, 7.765], [0.946, 4.78, 6.982], [2.177, 1.953, 5.381], [1.39, 2.313, 12.785], [8.712, 1.345, 8.088], [6.772, 10.019, 11.547], [7.343, 9.203, 7.028], [6.665, 4.953, 6.487], [2.726, 7.895, 17.218], [1.139, 9.95, 5.901], [5.889, 0.612, 12.443], [2.185, 7.146, 12.288], [8.544, 0.18, 9.212], [5.803, 9.532, 7.42], [6.145, 2.661, 7.958], [0.892, 7.412, 6.64], [7.179, 6.339, 8.646], [2.601, -0.008, 12.603], [1.305, 4.141, 9.451], [9.373, 0.311, 11.903], [2.012, 0.276, 8.876], [4.918, 3.121, 5.643], [1.555, 9.906, 14.948], [10.025, 1.533, 5.799], [1.875, 0.986, 10.33], [1.712, 5.843, 14.982], [5.469, 4.666, 9.79], [3.613, 2.255, 6.154], [4.751, 8.961, 14.113], [5.255, 6.672, 13.361], [2.17, 9.641, 21.839], [9.176, 7.97, 22.969], [0.437, 5.533, 21.361], [0.448, 3.55, 20.332], [9.148, 2.519, 20.712], [8.481, 1.225, 16.642], [9.185, 4.544, 21.866], [6.518, 5.165, 13.095], [6.094, 8.084, 19.367], [7.426, 6.725, 23.097], [0.571, 8.46, 18.711], [7.451, 3.742, 20.11], [5.674, 1.578, 22.543], [3.611, 2.665, 16.826], [0.394, 6.023, 19.431], [8.264, 4.62, 13.885], [9.55, 2.04, 15.141], [7.349, 7.2, 15.166], [3.917, 0.242, 22.376], [7.418, 0.242, 22.388], [5.673, 7.978, 22.963], [8.828, 5.465, 17.691], [3.902, 3.738, 20.297], [1.133, 8.251, 12.788], [9.062, 7.986, 16.946], [3.928, 9.164, 23.679], [10.15, 0.126, 16.97], [9.176, 1.574, 22.559], [0.611, 1.393, 18.336], [1.032, 8.98, 16.718], [5.44, 0.203, 14.884], [3.937, 5.536, 21.359], [0.912, 2.919, 17.134], [2.175, 1.578, 22.541], [7.203, 6.232, 19.42], [2.165, 7.071, 21.162], [7.205, 4.448, 18.225], [4.039, 1.106, 20.567], [6.934, 1.642, 14.918], [6.255, 7.914, 17.307], [2.187, 2.706, 20.935], [5.687, 4.55, 21.856], [7.409, 3.09, 16.768], [0.416, 0.24, 22.386], [5.667, 7.07, 21.157], [3.926, 6.723, 23.1], [7.476, 9.903, 15.966], [0.422, 9.16, 23.688], [5.525, 2.201, 18.703], [3.969, 0.863, 18.386], [7.416, 9.163, 23.688], [3.717, 6.282, 19.349], [2.186, 4.548, 21.858], [0.427, 6.719, 23.106], [2.117, 10.489, 17.748], [7.441, 5.534, 21.359], [2.414, 2.152, 19.018], [7.41, 1.301, 20.67], [0.797, 7.098, 15.541], [5.675, 9.643, 21.827], [8.272, 2.621, 13.788], [9.104, 1.942, 18.554], [5.398, 3.04, 16.025], [9.362, 7.277, 18.977], [5.682, 2.559, 20.714], [2.172, 7.973, 22.968], [4.99, 0.274, 16.746], [4.274, 9.203, 19.237], [0.379, 1.078, 20.498], [9.179, 7.067, 21.161], [9.17, 9.637, 21.842], [2.629, 7.98, 19.188], [2.749, 4.31, 18.089], [1.73, 2.448, 15.045], [2.888, 5.382, 15.991], [5.426, 4.829, 17.372], [3.762, 2.229, 11.849], [9.303, 5.871, 15.574], [4.378, 1.808, 14.57], [4.87, 6.626, 15.82], [5.514, 4.586, 14.801], [0.684, 4.62, 14.792]]}, "notes_on_the_results": {"known_limit": "Where our DFT code holds a lanthanide's 4f shell in the core, it uses pslibrary's PAW files with an added f projector. That projector was set by agreement with VASP, so a repeat in VASP isn't wholly independent. "}, "run_times": ["melt and quench of 2 cells with the learned potential PET-MAD, 64 runs (154 atoms): 2,827 to 5,290 s each on 4 vCPUs (AMD EPYC).", "r²SCAN relaxation in our DFT code, 128 runs (154 atoms): 116 to 854 s each on 16 vCPUs (AMD EPYC, Intel Xeon).", "HSE06 single point in our DFT code, 4 runs (154 atoms): 492 to 603 s each on 16 vCPUs (AMD EPYC)."]}